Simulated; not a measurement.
{"formula": "CuSe", "space_group": "P6_3/mmc", "property": "an insulator's band gap by Slater's half-occupation idea, a semilocal stand-in for GW", "method": {"name": "the DFT-1/2 method, starting from the crystal as relaxed in r²SCAN", "program": "VASP 6.6.1; Quantum ESPRESSO 7.5 for the free atoms' tabulated potentials", "run_in": "PBEsol-1/2", "in_general": "Ferreira, Marques and Teles's method (2008) adds to PBEsol the change in an atom's potential on losing half an electron, cut off to give the widest gap. It is self-consistent, without spin–orbit coupling. Against Tran and Blaha's measured gaps (2017), ours average 0.3 eV too wide for 32 semiconductors (at worst 1.0), and too narrow for five wide-gap oxides (0.5), seven wide-gap halides (1.0), and copper(I) oxide and halides (0.9). Quantum ESPRESSO's atomic code gives that change in the potential, and VASP the levels. Our own scripts trim the change, add it to the PAW data, choose the shells and radii, and find the band edges.", "caveats": ["Its base functional and its rule for d shells were kept here partly because the alternatives overshot measured gaps further, and this crystal may have been among those compared."]}, "caution": "Some of these results are doubtful; see the notes after them.", "values": {"band_gap_in_PBEsol-1/2_in_eV": 0, "excess_of_the_least_direct_gap_over_the_band_gap_in_PBEsol-1/2_in_eV": null}, "structure": {"cell": {"a": 3.985, "c": 17.352}, "sites": [["Cu", "2c", "1/3", "2/3", 0.25], ["Cu", "4f", "1/3", "2/3", 0.6078], ["Se", "2d", "1/3", "2/3", 0.75], ["Se", "4e", 0, 0, 0.0693]], "relaxed_in": "r²SCAN", "starting_structure": "a calculated one from the Materials Project"}, "notes_on_the_results": {"notes": ["Band gap in PBEsol-1/2, by VASP, on the structure that r²SCAN gave: none, so it is a metal.", "In plain PBEsol, the valence top's projection on the atoms' orbitals is 48% Se p and 47% Cu d. A quarter of an electron was taken from Se 4p, since its atoms are bonded to corrected atoms and share the hole with them.", "The radii were scanned on a coarser k-mesh, where plain PBEsol gives no gap, and its bands overlap by at least 1.55 eV. With Se 4p's potential cut off at any of 8 radii from 0.43 to 2.82 Å, there is no gap. With Cu 3d's potential cut off at any of 10 radii from 0.45 to 2.96 Å, there is no gap, so it was left out.", "With the correction, the projection is 54% Cu d and 42% Se p at the valence top, and 72% Cu d and 24% Se p at the conduction bottom. Both edges have much Cu d in them. The correction lowers all of a shell's orbitals alike, so the method is unreliable for such a gap.", "Band gap in r²SCAN itself, by our DFT code in the ground state: none, so it is a metal."], "on_the_method": {"caveats": ["With the correction, the projection is 54% Cu d and 42% Se p at the valence top, and 72% Cu d and 24% Se p at the conduction bottom. Both edges have much Cu d in them. The correction lowers all of a shell's orbitals alike, so the method is unreliable for such a gap."]}}, "run_times": {"this_calculation": ["VASP, PBEsol-1/2 ground state and band-edge search, with the coarser runs that choose the correction (12 atoms, 128 k-points): 19 min on 16 vCPUs (AMD EPYC)."]}}